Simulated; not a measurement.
{"formula": "SrAu5Ga2", "space_group": "Immm", "property": "orbital make-up of the electronic states", "method": {"name": "r²SCAN, with Löwdin's projections of the states", "program": "our DFT code", "known_error": "In our tests on 61 crystals, our DFT code and VASP agreed within 0.05 eV on a centre and 1 point on a share nine times in ten, but another choice of orbitals often changes a share by 10 to 60% of itself, and typically moves a centre by 0.1 eV, or by 0.3 for an early metal's d and 0.7 for a metal's p."}, "notes": ["Our DFT code projects the states on free atoms' orbitals, made orthogonal by Löwdin's method, and our own script averages over energy, so counts and shares are approximate.", "A shell's centre is the mean energy of the middle 80% of its filled states, over all its element's atoms, and its marks are the means around their 10% and 90% points. Its count includes its share of the bonds, so a formally empty shell has one too.", "Energies are from the Fermi level, and states are counted down to −12 eV, or −17 for Ga 4s and Ga 4p. A shell may have gaps between its marks, so its centre is a mean and needn't be a level. Weight in a distant band can pull a mark far out, and the centre too.", "Densities of states are of both spins, and are converged to about 5%, except beside narrow peaks and in dips. Those at the Fermi level are averaged over about 0.1 eV, so beside a steep edge they take in its tail.", "The rest of the states lies in shells that aren't named, such as most elements' outer s, or in no orbital, as between the atoms. Most metals' empty p shells aren't projected on, so their neighbours' counts and shares take in part of that weight.", "The empty d shell of Sr is projected on for the shares, and not for the counts.", "The d shell of Sr is wide enough to take in part of the neighbours' states, so its weight at the Fermi level can be too high.", "These states are calculated without spin–orbit coupling, which would split Au 5d."], "structure": {"cell": {"a": 4.271, "b": 7.162, "c": 10.666}, "sites": [["Sr", "2a", 0, 0, 0], ["Au", "2d", 0.5, 0, 0.5], ["Au", "8l", 0, 0.1991, 0.3616], ["Ga", "4j", 0.5, 0, 0.257]], "relaxed_in": "r²SCAN", "starting_structure": "a calculated one from the Alexandria database"}, "values": {"filled_shells": {"Au 5d": {"electrons_per_atom": 9.7, "centre_eV": -4.61, "lower_mark_eV": -6.1, "upper_mark_eV": -3.1}, "Ga 4s": {"electrons_per_atom": 1.4, "centre_eV": -6.71, "lower_mark_eV": -9.2, "upper_mark_eV": -1.5}, "Ga 4p": {"electrons_per_atom": 2.5, "centre_eV": -3.43, "lower_mark_eV": -6.7, "upper_mark_eV": -0.4}}, "states_at_the_fermi_level_per_eV_per_atom": 0.36, "mean_states_per_eV_per_atom_in_ranges_from_the_fermi_level": {"−1.5 to 0 eV": 0.38, "−0.3 to 0 eV": 0.36, "0 to 0.3 eV": 0.36, "0 to 1.5 eV": 0.33}, "shares_at_the_fermi_level_percent": {"Ga 4p": 36, "Au 5d": 16, "Sr 4d": 16, "Ga 4s": 7, "the rest": 25}, "states_at_the_fermi_level_per_eV_per_atom_of_its_element": {"Sr 4d": 0.45, "Au 5d": 0.092, "Ga 4s": 0.098, "Ga 4p": 0.52}}, "ground_state": {"method": "r²SCAN", "program": "our DFT code", "energy_above_hull_meV_per_atom": 30, "magnetic_order": "none"}, "notes_on_the_results": {"notes": ["Within 1.5 eV of the Fermi level the density of states, per eV and atom and averaged over about 0.1 eV, is highest (0.43) at −1.40 eV. Within 1.5 eV of the Fermi level it is lowest (0.26) at the upper end of that range."]}, "run_times": {"this_property": ["Our DFT code, r²SCAN single point with density of states, 2 runs (8 atoms, 10×10×10 k-mesh, 18×18×18 k-mesh for the density of states): 45 to 59 s each on 16 vCPUs (AMD EPYC).", "Of these, the runs added for the analysis of the shells (methods run: r²SCAN) used 12 vCPU-minutes.", "Of these, the runs added for the analysis of the Fermi level (methods run: r²SCAN) used 16 vCPU-minutes.", "A calculation may also rest on runs that weren't added for it."]}}